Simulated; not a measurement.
{"formula": "Ir2NbAl", "space_group": "P4/mmm", "property": "phonon-limited electrical resistivity", "method": {"name": "Harmonic phonons and their coupling to the electrons by linear response in PBEsol, with spin–orbit coupling, and then the Boltzmann equation, whose result our own script scales to the converged plasma energy", "program": "dft", "known_error": "In our tests on 16 heavy metals it gave 0.6 to 1.3 times the measured resistivities, and typically 0.85 times."}, "notes": ["The mesh of phonons stands for a supercell 11 Å wide. The electrons' smearing of 0.4 eV, with which the phonons were calculated, can hide a weak charge-density wave. For the sums over the Fermi surface, the phonons and their coupling were interpolated onto a much denser mesh.", "The resistivity that is given without an axis is the inverse of the conductivity's mean over directions, the mean free path is a mean too, and the plasma energy a root mean square.", "The mean free path isn't scaled to the converged plasma energy, and its convergence with the mesh for the Fermi surface wasn't checked. With an eighth of the points on the mesh for the Fermi surface, the resistivity comes out within 1%, and the wire's differs by under 1%. The full mesh's density of states is within 3% of the converged one. The phonons' own mesh wasn't refined. At q = (0, 0, 0.5), q = (0.5, 0, 0), q = (0.5, 0, 0.5) and q = (0.5, 0.5, 0) in the reciprocal axes of the cell that is given, where a distortion would double the primitive cell, the phonons are merely interpolated, so an instability there could be missed.", "In our tests on 19 superconductors, which were without spin–orbit coupling, λ in PBEsol missed the value inferred from experiment by a factor of 1.4 on average.", "It's in PBEsol since we don't run r²SCAN's linear response with spin–orbit coupling."], "caution": "Some of these results are doubtful; see the notes after them.", "structure": {"cell": {"a": 2.895, "c": 6.986}, "sites": [["Ir", "2g", 0, 0, 0.2741], ["Nb", "1c", 0.5, 0.5, 0], ["Al", "1d", 0.5, 0.5, 0.5]], "relaxed_in": "r²SCAN", "starting_structure": "a calculated one from the Open Quantum Materials Database"}, "values": {"resistivity_300K_microohm_cm": 10, "resistivity_by_axis_300K_microohm_cm": {"a": 11, "c": 9.3}, "resistivity_rise_300K_percent_per_K": 0.36, "resistivity_77K_microohm_cm": 1.7, "resistivity_of_8nm_wire_along_best_of_three_axes_300K_microohm_cm": 18, "current_weighted_mean_free_path_300K_nm": 13, "drude_lifetime_300K_fs": 12, "electronic_thermal_conductivity_by_wiedemann_franz_300K_W_per_m_K": 70, "plasma_energy_eV": 6.4, "plasma_energy_by_axis_eV": {"a": 6.3, "c": 6.4}, "root_mean_square_fermi_speed_1e6_m_per_s": 0.7, "states_of_both_spins_at_fermi_level_per_eV_per_atom": 0.45, "electron_phonon_coupling_lambda": 0.46, "transport_electron_phonon_coupling": 0.44, "phonon_energy_below_which_half_of_the_transport_coupling_lies_meV": 16, "phonon_energy_below_which_half_of_the_resistivity_at_77K_lies_meV": 14}, "ground_state": {"method": "r²SCAN", "program": "dft", "energy_above_hull_meV_per_atom": 0, "magnetic_order": "none"}, "notes_on_the_results": {"notes": ["The values aren't for the structure given, but for the one to which it relaxes again in PBEsol without spin–orbit coupling, where its volume is 1.1% smaller.", "In μΩ cm, the resistivity is 1207 times the transport coupling, λ_tr, over the square of the plasma energy in eV, times 0.96 for how fully 300 K excites the phonons, and times 0.83 for the rest: the current favours the states that scatter least, and the bands change within kT of the Fermi level. The rise with temperature and the value at 77 K are by Ziman's formula, which at 77 K lay 10 to 80% above the full Boltzmann equation in our tests.", "The wire is a square one along c, the best of three directions at right angles, whose walls scatter every electron diffusely. Wires in other directions may differ: in our two tests on cubic metals, they gave up to 7% more in NiAl, and about twice as much in ReO₃."]}, "run_times": {"this_property": ["PBEsol single point (4 atoms, 144 k-points): 3 s on 4 vCPUs (Intel Xeon 6975P-C).", "PBEsol relaxation, 2 runs (4 atoms): 6 s (648 k-points, 4 steps) and 26 s (3,584 k-points, 6 steps) on 4 vCPUs (Intel Xeon 6975P-C).", "PBEsol+SOC DFPT electron–phonon coupling with its ground state, Boltzmann resistivity and Eliashberg equations (4 atoms, 486 k-points, 18-point q-mesh, 9,216-point fine k- and q-mesh): 58 min on 60 vCPUs (Intel Xeon).", "Together these used 58 vCPU-hours."]}}